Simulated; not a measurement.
{"formula": "CaSc5Ga6", "space_group": "C2/m", "property": "orbital make-up of the electronic states", "method": {"name": "r²SCAN, with Löwdin's projections of the states", "program": "our DFT code", "known_error": "In our tests on 61 crystals, our DFT code and VASP agreed within 0.05 eV on a centre and 1 point on a share nine times in ten, but another choice of orbitals often changes a share by 10 to 60% of itself, and typically moves a centre by 0.1 eV, or by 0.3 for an early metal's d and 0.7 for a metal's p."}, "notes": ["Our DFT code projects the states on free atoms' orbitals, made orthogonal by Löwdin's method, and our own script averages over energy, so counts and shares are approximate.", "A shell's centre is the mean energy of the middle 80% of its filled states, over all its element's atoms, and its marks are the means around their 10% and 90% points. Its count includes its share of the bonds, so a formally empty shell has one too.", "Energies are from the Fermi level, and states are counted down to −17 eV. A shell may have gaps between its marks, so its centre is a mean and needn't be a level. Weight in a distant band can pull a mark far out, and the centre too.", "Densities of states are of both spins, and are converged to about 5%, except beside narrow peaks and in dips. Those at the Fermi level are averaged over about 0.1 eV, so beside a steep edge they take in its tail.", "The rest of the states lies in shells that aren't named, such as most elements' outer s, or in no orbital, as between the atoms. Most metals' empty p shells aren't projected on, so their neighbours' counts and shares take in part of that weight.", "The empty d shell of Ca is projected on for the shares, and not for the counts.", "The d shells of Ca and Sc are wide enough to take in part of the neighbours' states, so their weight in the filled states and at the Fermi level can be too high."], "structure": {"cell": {"a": 15.146, "b": 6.572, "c": 4.886, "beta": 107.21}, "sites": [["Ca", "2a", 0, 0, 0], ["Sc", "2b", 0, 0.5, 0], ["Sc", "4i", 0.1572, 0, 0.6237], ["Sc", "4i", 0.3308, 0, 0.3747], ["Ga", "4h", 0, 0.274, 0.5], ["Ga", "8j", 0.1754, 0.2617, 0.1268]], "relaxed_in": "r²SCAN", "starting_structure": "a calculated one from the Alexandria database"}, "values": {"filled_shells": {"Sc 3d": {"electrons_per_atom": 1.9, "centre_eV": -1.88, "lower_mark_eV": -5.8, "upper_mark_eV": -0.2}, "Ga 4s": {"electrons_per_atom": 1.3, "centre_eV": -6.59, "lower_mark_eV": -8.5, "upper_mark_eV": -3.3}, "Ga 4p": {"electrons_per_atom": 2.5, "centre_eV": -2.54, "lower_mark_eV": -6.2, "upper_mark_eV": -0.8}}, "states_at_the_fermi_level_per_eV_per_atom": 0.49, "mean_states_per_eV_per_atom_in_ranges_from_the_fermi_level": {"−1.5 to 0 eV": 0.48, "−0.3 to 0 eV": 0.55, "0 to 0.3 eV": 0.44, "0 to 1.5 eV": 0.94}, "shares_at_the_fermi_level_percent": {"Sc 3d": 66, "Ga 4p": 22, "Ca 3d": 4, "Ga 4s": 4, "the rest": 4}, "states_at_the_fermi_level_per_eV_per_atom_of_its_element": {"Ca 3d": 0.24, "Sc 3d": 0.78, "Ga 4s": 0.039, "Ga 4p": 0.21}}, "ground_state": {"method": "r²SCAN", "program": "our DFT code", "energy_above_hull_meV_per_atom": 69, "magnetic_order": "none"}, "notes_on_the_results": {"notes": ["Within 1.5 eV of the Fermi level the density of states, per eV and atom and averaged over about 0.1 eV, is highest (1.29) at +1.35 eV. Within 1.5 eV of the Fermi level it is lowest (0.37) at −0.55 eV."]}, "run_times": {"this_property": ["Our DFT code, r²SCAN single point with density of states, 2 runs (12 atoms, 288 k-points, 1,694-point k-mesh for the density of states): 57 to 59 s each on 16 vCPUs (AMD EPYC).", "Of these, the runs added for the analysis of the shells (methods run: r²SCAN) used 15 vCPU-minutes.", "Of these, the runs added for the analysis of the Fermi level (methods run: r²SCAN) used 16 vCPU-minutes.", "A calculation may also rest on runs that weren't added for it."]}}